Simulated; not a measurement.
{"formula": "Ni2IrTe4", "space_group": "C2/m", "property": "electric field gradients and quadrupole couplings", "method": {"name": "r²SCAN", "program": "our DFT code", "known_error": "These runs use's own PAW data, which differ from the ground state's."}, "notes": ["The gradients are for atoms at rest. Vzz is the tensor's principal value of largest size. A coupling is the size of eQVzz/h, for the isotope's tabulated quadrupole moment Q (Stone, IAEA, INDC(NDS)-0833, 2021). A site's number counts its element's sites in the structure's order.", "Spin–orbit coupling is left out, which can move the gradients at and beside Ir and Te. In our tests it moved some heavy elements' by next to nothing, and Bi's in Bi₂Se₃ by over half."], "caution": "Some of these results are doubtful; see the notes after them.", "structure": {"cell": {"a": 12.595, "b": 4.033, "c": 6.672, "beta": 119.5}, "sites": [["Ni", "4i", 0.2623, 0, 0.285], ["Ir", "2a", 0, 0, 0], ["Te", "4i", 0.1224, 0, 0.467], ["Te", "4i", 0.3652, 0, 0.0224]], "relaxed_in": "r²SCAN", "starting_structure": "a calculated one from the Alexandria database"}, "values": {"sites": {"Ni": {"Vzz_1e21_V_per_m2": 2.03, "asymmetry": 0.36, "isotope": "61Ni", "quadrupole_coupling_size_MHz": 7.96, "highest_NQR_line_MHz": 4.06}, "Ir": {"Vzz_1e21_V_per_m2": -4.51, "asymmetry": 0.25, "Vzz_axis": "along b", "isotope": "191Ir", "quadrupole_coupling_size_MHz": 89.1, "highest_NQR_line_MHz": 45.0}, "Te1": {"Vzz_1e21_V_per_m2": 16.7, "asymmetry": 0.9}, "Te2": {"Vzz_1e21_V_per_m2": -10.0, "asymmetry": 0.41}}}, "ground_state": {"method": "r²SCAN", "program": "our DFT code", "energy_above_hull_meV_per_atom": 84, "magnetic_order": "none"}, "notes_on_the_results": {"notes": ["By Löwdin's projections in our DFT code, Ir's d orbitals hold 8.20 electrons, and dxy + dx²−y² − (dxz + dyz)/2 − dz² is −0.01, with z along the axis of Vzz. These counts move charge from anions to cations, so they compare only between sites with like neighbours, and to about 0.03 electron. A positive imbalance makes Vzz more positive, but uneven p orbitals, which aren't counted, often outweigh it.", "The gradient at Ir is less sure than the known error says.", "The gradient at Ni is less sure than the known error says. In our repeats of gradients over 0.3 × 10²¹ V/m² that passed our other checks, our DFT code's and VASP's sizes differed by over a quarter at 17 of 48 sites of Ni, against 4% of the sites of most other elements.", "At Ni, Te1 and Te2, a coarser mesh of k-points may change the gradient by up to a quarter, or by 0.04 × 10²¹ V/m² where it is small.", "Where the asymmetry is near 1, Vzz's sign and axis say little."]}, "run_times": {"this_property": ["Our DFT code, r²SCAN single point with electric field gradients (7 atoms, 2,880 k-points): 42 s on 16 vCPUs (Intel Xeon).", "Our DFT code, r²SCAN single point with electric field gradients on a coarser k-mesh as a check (7 atoms, 1,296 k-points): 84 s on 4 vCPUs (Intel Xeon).", "Our DFT code, r²SCAN single point (7 atoms, 648 k-points): 17 s on 16 vCPUs (Intel Xeon).", "Together these used 21 vCPU-minutes."]}}